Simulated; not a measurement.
{"step": "CH3CNHCH2* → CH3CNHCH* + H*", "face": "Rh(111)", "about": "Part of a network of reactions for the thermal atomic layer deposition of Rh on itself. The slab was cut from the crystal at rev-vdW-DF2's lattice (a = 3.811 Å), and is 6.6 Å thick, with its lowest 50% of atoms held. In rev-vdW-DF2's tests of this slab with Cl, CO and an adatom, a finer k-mesh than the energies' moved an energy of adsorption by up to 0.01 eV (0.6%), a wider cell (where the site was the same) by 0.04 eV (2.1%), and more held layers by 0.06 eV (3.0%), where the percentages are of those energies' mean size. The clean slab has no moment in rev-vdW-DF2, but r²SCAN+rVV10 has a magnetic state that is 3 meV an atom lower, which isn't used.", "method": "Plane-wave PAW DFT in our DFT code. rev-vdW-DF2 made the structures and vibrations, from starts that learned potentials proposed, and r²SCAN+rVV10, optB88-vdW and RPBE are single points on those structures. optB88-vdW is close kin to rev-vdW-DF2, so their agreement shows little, and RPBE has no dispersion, so it binds large fragments too weakly. A star marks what is adsorbed. Each fragment is alone in its cell on a clean face, where a film that grows is crowded and rough. Energies are electronic, with no zero-point energy unless they say so. The slab is Rh64, with its lowest 32 atoms held, in a cell of 1.01 nm² by 22.5 Å, with a dipole correction. Its k-mesh is 2×2 shifted for structures and 3×3 shifted for energies, which are extrapolated from a Gaussian smearing of 0.2 eV. Each energy had a search for lower electronic states. rev-vdW-DF2's also tested for a magnet, and the other methods have spin only where it found one. Wavenumbers are with the slab held still, so by the reduced mass the stretch of a bond to one of its atoms is too low, by up to about half where that atom is much the lighter. Reactants and products are each at their lowest found, and apart, from runs that aren't among those timed here. Atoms count as bonded within 1.22 times the sum of their covalent radii plus 0.1 Å, and hollows of different stacking aren't told apart.", "search": "The learned potential PET-MAD began 18 scans and 40 guesses with the bonds half made, and refined the lowest, which it also tried at 24 other places. Another learned potential climbed from 32 copies of the lowest tops. DFT tried 3 of the lowest paths, and a lower one may exist. Moves between sites and conformers are taken to be faster than the step. One calculator jumped between all these structures, which is the likely cause of any warning on its trajectory's energy.", "known_errors": ["Against 15 barriers of small molecules on Ru, Rh, Ir and NiAl, derived from measurements (three are those of functionals that match molecular beams, one of them RPBE), the mean absolute error was 0.41 eV (46% of the mean size) in rev-vdW-DF2, 0.50 (55%) in r²SCAN+rVV10, 0.35 (39%) in optB88-vdW and 0.16 (18%) in RPBE. On average rev-vdW-DF2 put the 7 from the gas 0.56 eV (77%) too low, the 5 splittings on the surface 0.29 eV (31%) too low and the 3 recombinations 0.28 eV (22%) too high. In rev-vdW-DF2, 29 differences between them of over 0.2 eV (0.87 on average) were 58% off, and 86% had the right sign. So rev-vdW-DF2 missed our pass mark (0.2 eV and 25%, with differences under 50% off and 85% right in sign). RPBE met it. Trends between faces are barely tested. No measured case had a halogen, a precursor or a large ligand, or was on Mo or a silicide.", "A random 162 steps were searched again on PET-MAD alone, about three times as hard and from another seed. In rev-vdW-DF2 its top was over 0.1 eV lower (about 14% of a typical barrier) in 24, and that much higher in 11. Only 10 of the lower ones were converged saddles that lead to the products, and those were at most 0.5 eV lower.", "As a test of the program alone, VASP made r²SCAN+rVV10 single points on the same structures for 1099 steps of smaller fragments without spin. Its barriers differed from our DFT code's by a mean 0.004 eV (0.6% of their mean size), and by at most 0.03."], "outcome": "The top is a saddle that was converged on DFT's forces, with a negative curvature along its mode. DFT relaxations from its two sides gave the structures before and after it. Those could stop at 0.05 eV/Å, so either may be a shelf and no true minimum.", "top_above_the_reactants_eV": {"rev-vdW-DF2": 0.45, "r²SCAN+rVV10": 0.43, "optB88-vdW": 0.48, "RPBE": 0.36, "range": "0.12 eV, 28% of their mean size (0.05 eV without RPBE)"}, "reaction_energy_eV": {"rev-vdW-DF2": -0.22, "r²SCAN+rVV10": -0.27, "optB88-vdW": -0.19, "RPBE": -0.31, "range": "0.12 eV, 48% of their mean size (0.08 eV without RPBE)", "signs": "agree"}, "rates": {"about": "By transition-state theory, at kT/h over the highest in free energy of the top and the two sides, with no tunnelling, diffusion or count of equivalent paths. Where two fragments meet, a constant is per site, and is to be multiplied by both coverages. The adsorbate's atoms vibrate harmonically on a rigid slab, with imaginary modes and those under 50 cm⁻¹ raised to that, which understates the entropy of what is loosely bound.", "°C": [200, 300, 400], "forward": {"rev-vdW-DF2_zero_point_change_to_the_top_eV": -0.13, "rev-vdW-DF2_prefactor_over_the_top_at_300_°C_per_s": "3.0e+13", "log10_rate_constant_per_s": {"rev-vdW-DF2": [9.9, 10.6, 11.1], "r²SCAN+rVV10": [10.2, 10.8, 11.3], "optB88-vdW": [9.6, 10.3, 10.9], "RPBE": [10.9, 11.4, 11.8], "range": [1.3, 1.1, 0.9], "range_without_RPBE": [0.6, 0.5, 0.4]}}, "backward": {"rev-vdW-DF2_zero_point_change_to_the_top_eV": 0.0, "rev-vdW-DF2_prefactor_over_the_top_at_300_°C_per_s": "8.7e+12", "log10_rate_constant_per_s": {"rev-vdW-DF2": [5.7, 7.0, 7.9], "r²SCAN+rVV10": [5.3, 6.7, 7.7], "optB88-vdW": [5.7, 7.0, 7.9], "RPBE": [5.7, 7.0, 7.9], "range": [0.4, 0.3, 0.2], "range_without_RPBE": [0.4, 0.3, 0.2]}}}, "in_rev-vdW-DF2": {"apart": {"CH3CNHCH2*": "C to 1 Rh; N to 1 Rh; C to 2 Rh", "CH3CNHCH*": "C to 2 Rh; C to 1 Rh", "H*": "H to 3 Rh"}, "along_the_path": {"before": {"eV_against_the_top_on_the_structures_mesh": -0.34, "parting_C1–H3_Å": 1.1, "bonded": "C to 1 Rh (×2)"}, "top": {"eV_against_the_top_on_the_structures_mesh": 0.0, "parting_C1–H3_Å": 1.51, "bonded": "C to 2 Rh; H to 1 Rh; C to 1 Rh"}, "after": {"eV_against_the_top_on_the_structures_mesh": -0.71, "parting_C1–H3_Å": 2.91, "bonded": "C to 2 Rh; H to 3 Rh; C to 1 Rh"}}, "at_the_top": {"bonds_to_the_slab_Å": {"C1–Rh(s)": [2.1, 2.13], "H3–Rh(s)": [1.63], "C6–Rh(s)": [1.93]}, "own_bonds_Å": {"C1–N4": 1.43, "N4–C6": 1.33, "C6–C7": 1.49}, "bader_charge_e": -0.02, "bader_charges_e": {"C1": 0.14, "N4": -1.14, "C6": 0.44, "C7": 0.01}, "work_function_eV": {"clean": 5.43, "with_it": 4.12}, "d_band_centre_of_the_bonded_atoms_when_clean_eV": -1.77, "largest_move_of_a_slab_atom_Å": 0.16, "wavenumbers_cm-1": "765i 74 120 136 205 253 327 397 429 534 558 619 651 919 966 974 1035 1102 1236 1315 1338 1386 1420 1479 1863 2899 2968 2973 2980 3340", "structure_Å": "C1 0.00 0.00 1.76; H2 0.85 0.29 2.39; H3 -0.51 1.42 1.73; N4 -0.97 -0.65 2.59; H5 -0.83 -0.65 3.61; C6 -2.07 -1.20 2.07; C7 -3.06 -1.76 3.04; H8 -4.04 -1.28 2.90; H9 -2.74 -1.64 4.09; H10 -3.21 -2.83 2.83; Rh(s) 0.59 -1.16 0.12; Rh(s) -0.75 1.16 0.14; Rh(s) -2.16 -1.21 0.14"}}, "run_times": ["a search for a fragment's poses with the learned potential PET-MAD (74 atoms): 490 s on 16 vCPUs (Intel Xeon).", "a search for a step's saddles with the learned potential PET-MAD (74 atoms): 448 s on 16 vCPUs (AMD EPYC).", "rev-vdW-DF2 search for a saddle and its ends in our DFT code, with the learned potential PET-MAD choosing the steps (74 atoms): 538 s on 16 vCPUs (AMD EPYC).", "rev-vdW-DF2 relaxation of a slab in our DFT code (64 atoms): 27 s on 16 vCPUs (AMD EPYC).", "rev-vdW-DF2 single point on a slab in our DFT code, with a search for lower electronic states, 3 runs (64 to 74 atoms): 21 to 266 s each on 16 vCPUs (AMD EPYC).", "r²SCAN+rVV10 single point on a slab in our DFT code, with a search for lower electronic states, 2 runs (64 to 74 atoms): 103 to 147 s each on 16 vCPUs (AMD EPYC).", "optB88-vdW single point on a slab in our DFT code, with a search for lower electronic states, 2 runs (64 to 74 atoms): 43 to 167 s each on 16 vCPUs (AMD EPYC, Intel Xeon).", "RPBE single point on a slab in our DFT code, with a search for lower electronic states, 2 runs (64 to 74 atoms): 26 to 40 s each on 16 vCPUs (AMD EPYC).", "searches for saddles and their ends with a learned potential, and not DFT (74 atoms): 13 s on one shared H100.", "rev-vdW-DF2 force constants of an adsorbate by finite differences in our DFT code, 2 runs (74 atoms): 333 to 873 s each on 16 vCPUs (AMD EPYC, Intel Xeon)."]}